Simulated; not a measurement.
{"formula": "LaTaON2", "space_group": "P2_1/c", "property": "large polarons", "method": {"name": "r²SCAN, by Fröhlich's model and Feynman's solution of it, from the band masses, the Born charges and the vibrations at Γ", "program": "dft", "known_error": "In our tests on six simple semiconductors and halides, the electrons' coupling lay within 20% of the value that follows from measurements in five (listed by Devreese, arXiv:cond-mat/0004497) and was half of it in CuCl (whose measured phonon we took from memory), and holes, edges of d or f bands and compounds of Pb, Bi or Po weren't tested."}, "notes": ["Spin–orbit coupling is left out. Where an edge is made of the levels of Ta, other than s levels, it can change that carrier's mass severalfold, and the other values change with the mass.", "Masses are in electron masses, at the polar phonons' energy from each band edge, and α is the Fröhlich coupling. The model leaves out short-range forces, which can trap a carrier whatever its α.", "Here k is in the reciprocal vectors of the cell that is given.", "The remaining notes are on the crystal's structure and ground state.", "The gap in r²SCAN is typically 20 to 30% too narrow, by our tests."], "caution": "Some of these results are doubtful; see the notes after them.", "values": {"electron_frohlich_coupling": 1.33, "electron_polaron_binding_meV": 99, "electron_polaron_mass_m_e": 0.93, "hole_frohlich_coupling": 2.3, "hole_polaron_binding_meV": 172, "hole_polaron_mass_m_e": 3.6, "mean_longitudinal_polar_phonon_meV": 73}, "structure": {"cell": {"a": 5.694, "b": 5.665, "c": 8.179, "beta": 90.03}, "sites": [["La", "4e", 0.2417, 0.2493, 0], ["Ta", "4e", 0.2631, 0.7459, 0.7497], ["O", "4e", 0.0638, 0.0708, 0.7488], ["N", "4e", 0.2211, 0.747, 0.5001], ["N", "4e", 0.4482, 0.0469, 0.2513]], "relaxed_in": "r²SCAN", "starting_structure": "a calculated one from the Open Quantum Materials Database"}, "ground_state": {"method": "r²SCAN", "program": "dft", "energy_above_hull_meV_per_atom": 0, "magnetic_order": "none"}, "notes_on_the_results": {"notes": ["ε∞ is 8.84 and ε₀ is 257, and 1/ε∞ − 1/ε₀, as a mean over directions, is 0.109. The longitudinal polar modes that screen most lie between 56 and 101 meV.", "Electrons, at Γ: the conductivity mass is 0.72, and α uses ⟨√m⟩² = 0.76. Summed over the polar modes, α is 1.33, and with a mean phonon of 73 meV the length √(ħ/2mω) is 8.3 Å. The polaron is bound by 98.6 meV, and its mass is 0.93.", "Holes, at the zone-boundary point k = (0.5, 0.5, 0): the conductivity mass is 2.2, and α uses ⟨√m⟩² = 2.3, over 2 bands. Summed over the polar modes, α is 2.30, and with a mean phonon of 73 meV the length √(ħ/2mω) is 4.8 Å. The polaron is bound by 172 meV, and its mass is 3.6. The bands' mixing, which is left out, would make the polaron heavier. So heavy a carrier, with so short a length, may really be a small polaron, which this model doesn't describe. Another valley at Γ, 0.14 eV further from the gap, is left out.", "The lowest vibration at Γ, at 22 cm⁻¹, is too near zero to tell whether the crystal would distort.", "The remaining notes are on the crystal's structure and ground state.", "The crystal's structure is within 0.1 Å of space group Pbcm."]}, "run_times": {"this_property": ["r²SCAN DFPT Γ-point phonons, permittivity and Born charges with their ground state (20 atoms, 60 k-points, further k-points of its own for the field's response): 3.5 min on 16 vCPUs (Intel Xeon).", "r²SCAN DFPT Γ-point phonons with their ground state (20 atoms, 216 k-points): 3.3 min on 16 vCPUs (Intel Xeon).", "r²SCAN single point with band energies, 2 runs (20 atoms, 36 k-points, bands at 105 k-points): 19 to 22 s each on 16 vCPUs (Intel Xeon).", "r²SCAN single point with band energies, 3 runs (20 atoms, 36 k-points): from 33 s to 39 s (both of those: bands at 25 k-points) on 4 vCPUs (Intel Xeon), summing to 1.8 min.", "Together these used 2.1 vCPU-hours."]}}